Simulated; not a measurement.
{"material": "amorphous SiO₂/largely crystalline HfO₂ with an oxide layer of 75% Ti and 25% Ho", "family": "dipole layers between amorphous silica and largely crystalline hafnia", "design": {"dopant": "Ho", "codopant": "Ti", "share": 75}, "added_cations_1e14_per_cm2": {"Ho": 1.81, "Ti": 5.44}, "method": "Learned potentials made this structure. NEP89 quenched the two films, and PET-MAD relaxed them, and then, with every mass set to 25 u, melted the middle of the stack at 5000 K, held it at 3200 K for 4.5 ps, cooled it to 1400 K in 9 ps and then to 100 K, and relaxed it. r²SCAN in our DFT code at 500 eV (PAW, Γ point, dipole correction) then relaxed it for up to 12 steps, towards 0.12 eV/Å. Atoms tagged 0 stayed where the potentials put them, and those tagged 2 moved as one body. The undoped stacks' and crystalline oxides' values were calculated beforehand in our DFT code, with the same PAW files. A threshold shift is the vacuum step of a blank, which is the same stack with a layer of HfO₂, less this stack's. The learned potential is poor for open 4f shells, so it melted Y in place of Ho, and only the DFT relaxation tells the two apart. There Ho is trivalent, with its 4f electrons held in the core, so their levels are left out of the gap.", "check_against_measurements": "This method missed its check: for six elements, differences between mean shifts were 0.32 V off, where 0.25 was allowed and predicting no change gives 0.44. That supports a large change's direction, and not its size. The other quantities are unchecked. No measured shift was compared for Ho. Measured with Ti alone, in other stacks: about +0.25 V for 1 nm of its oxide (Maeng et al., Applied Physics Letters 96, 082905, 2010).", "limits": "There is no silicon channel, gate metal or fixed charge, and the layer was put at the interface by hand. The potentials have no explicit long-range electrostatics. PET-MAD's energies favour large dipoles more than r²SCAN's do, so it probably exaggerates differences between layers. The slab's free faces can set its gap. The melt's height is fixed by an assumed volume for each oxide, which the added thickness mostly repeats.", "note": "This is one small glass. Its step scatters from glass to glass by 0.6 to 1.2 V, depending on the layer, so only the mean of many is a prediction. A state's shares are as our DFT code divides it among the atoms, and another division would give other shares.", "caution": "Some of these results are doubtful; see the notes after them.", "zero_of_the_shifts": "The blank only adds HfO₂ to HfO₂, which should shift nothing, yet its vacuum step lies 0.26 ± 0.05 V from that of the stack with no layer, for an unknown cause. So the zero of these shifts is unsure by about that much, and those from the blank were mostly more negative than the measured ones. This layer's mean shift is negative from the blank and positive from the stack with no layer, so the calculation doesn't show which way it moves a threshold.", "threshold_shift_of_all_cells_V": {"mean": -0.212, "standard_error": 0.063, "cells": 127, "mean_from_the_stack_with_no_layer": 0.057}, "r2SCAN": {"vacuum_step_hafnia_less_silica_eV": -1.133, "slab_gap_eV": 3.326, "highest_filled_state_shares": {"O": 0.96, "Si": 0.0, "Hf": 0.04, "Ti": 0.0, "Ho": 0.0}, "lowest_empty_state_shares": {"O": 0.2, "Si": 0.01, "Hf": 0.02, "Ti": 0.77, "Ho": 0.0}, "threshold_shift_V": 0.249, "largest_force_left_eV_per_angstrom": 0.096, "dopants": {"Ho": {"effective_coordination_number": 5.27, "oxygen_bond_angstrom": 2.235, "share_of_its_oxygens_on_Si": 0.09, "share_of_its_oxygens_on_Hf": 0.55}, "Ti": {"effective_coordination_number": 4.19, "oxygen_bond_angstrom": 1.857, "share_of_its_oxygens_on_Si": 0.14, "share_of_its_oxygens_on_Hf": 0.62}}, "Si_O_Si_bridges": 46, "oxygens_on_one_Si": 4, "O_O_bonds": 0}, "structure_from_the_learned_potentials": {"cell_angstrom": [10.5, 10.5, 29.0], "elements": "O Si O O O O Si O O O Si O O Si O O Si Si Si O O Si O O O Si Si O Si O O O Si O O Si Si O O Si O Si O Si O O O O Si Si O O Si O O Si O O Si O O O O O O O Si O O O Si O O O Hf O O O O O Hf O O Hf O O Hf O O O Hf O O O Hf O O O Hf O Hf O O O O O O O O O O O Hf O O Hf Hf Hf O O Hf O O Hf Hf Hf Hf Hf Hf Hf O O O Hf Hf Hf O O O O O O Hf O Ti Ti Ti O O Ho O Ti O O Ho O Ti O O O Ti O O O O O O", "tags": "01001000101100110111010010110011010010011000100000010010000101110110111111221222111211221221211221211122211212222211212222212122211111112111121211111111111111111111111", "positions_angstrom": [[7.891, 5.193, 6.347], [9.33, 1.751, 10.452], [6.822, 0.282, 8.077], [1.609, 0.13, 8.028], [1.878, 1.596, 10.306], [0.536, 1.276, 5.906], [8.693, 3.921, 7.011], [8.406, 7.182, 8.049], [3.079, 9.237, 11.684], [0.491, 7.145, 7.941], [8.965, 4.66, 10.114], [7.821, 1.765, 9.894], [2.058, 3.404, 5.397], [9.74, 7.282, 8.987], [9.813, 6.047, 10.06], [7.061, 8.968, 9.944], [4.563, 2.6, 8.286], [2.0, 9.114, 12.895], [2.508, 5.197, 11.076], [4.399, 6.227, 14.881], [5.439, 8.671, 7.78], [9.68, 9.295, 11.397], [3.94, 5.146, 5.259], [1.858, 6.798, 5.668], [2.458, 4.836, 9.446], [4.308, 0.776, 5.957], [6.042, 5.564, 10.902], [0.449, 8.71, 12.298], [6.03, 9.64, 8.931], [7.02, 7.79, 5.874], [5.71, 9.566, 12.166], [3.968, 1.199, 11.89], [7.302, 1.797, 8.343], [9.832, 8.646, 9.898], [4.41, 7.724, 5.513], [0.564, 7.515, 6.344], [6.829, 8.568, 11.503], [9.622, 7.086, 5.717], [4.414, 2.258, 5.208], [3.17, 2.313, 11.004], [0.297, 2.908, 13.645], [1.221, 1.483, 8.83], [6.127, 2.892, 8.384], [3.434, 6.524, 5.994], [5.434, 4.742, 12.162], [3.928, 3.719, 7.331], [5.436, 10.142, 5.6], [4.317, 1.161, 7.549], [8.194, 6.815, 6.468], [3.628, 3.622, 5.742], [8.135, 2.38, 7.059], [1.365, 5.549, 14.762], [0.884, 2.815, 6.326], [3.536, 6.479, 7.604], [10.141, 1.478, 9.088], [1.424, 10.497, 6.406], [8.848, 4.271, 8.572], [2.868, 0.084, 5.669], [5.616, 8.594, 6.164], [9.605, 3.34, 10.959], [0.703, 9.109, 6.087], [6.292, 7.067, 11.479], [2.807, 3.703, 11.762], [4.783, 10.184, 9.841], [10.112, 3.799, 6.238], [4.112, 2.687, 9.784], [3.729, 5.868, 9.111], [1.507, 2.741, 7.843], [5.305, 5.462, 9.417], [8.319, 8.766, 12.136], [4.376, 10.17, 11.421], [3.507, 6.49, 10.672], [9.396, 4.748, 15.281], [3.62, 8.802, 19.513], [10.044, 0.602, 22.262], [8.297, 9.986, 21.975], [7.516, 5.519, 17.404], [6.545, 9.664, 23.787], [8.296, 7.262, 21.783], [8.292, 2.012, 21.776], [8.624, 6.642, 15.999], [6.508, 5.913, 20.03], [6.81, 7.747, 16.234], [4.794, 8.516, 23.364], [9.972, 5.462, 20.104], [4.252, 1.94, 18.449], [1.293, 8.518, 23.368], [1.293, 4.739, 21.978], [9.924, 2.372, 18.655], [4.794, 9.987, 21.972], [8.293, 3.263, 23.362], [7.159, 5.897, 14.625], [8.295, 4.737, 21.976], [10.132, 5.491, 17.561], [8.121, 5.049, 19.212], [3.045, 1.971, 23.731], [3.049, 7.222, 23.74], [6.099, 8.649, 19.134], [6.544, 5.851, 22.266], [0.98, 7.67, 18.742], [0.358, 8.966, 16.843], [2.832, 0.551, 20.169], [4.792, 4.738, 21.976], [6.541, 7.223, 23.735], [6.543, 1.971, 23.729], [3.025, 6.052, 20.041], [3.125, 2.644, 16.127], [4.79, 7.263, 21.78], [10.473, 0.239, 15.938], [4.792, 2.012, 21.776], [10.04, 1.97, 23.734], [1.293, 9.988, 21.975], [3.044, 0.602, 22.26], [1.291, 7.265, 21.785], [5.759, 3.798, 15.256], [8.336, 1.483, 19.689], [8.295, 8.515, 23.366], [5.688, 5.82, 16.296], [3.043, 9.664, 23.788], [1.29, 2.015, 21.778], [4.792, 3.263, 23.361], [10.046, 9.662, 23.791], [10.041, 7.22, 23.744], [1.228, 5.651, 19.072], [10.043, 5.853, 22.269], [1.175, 1.715, 19.579], [1.292, 3.265, 23.364], [6.546, 0.6, 22.26], [3.043, 5.853, 22.268], [7.169, 9.154, 17.591], [0.462, 2.8, 16.427], [4.929, 4.32, 17.594], [6.496, 0.681, 20.111], [2.767, 6.802, 15.712], [4.78, 7.046, 19.469], [4.796, 0.114, 19.201], [6.543, 4.411, 23.789], [2.168, 5.276, 17.168], [1.136, 10.351, 18.422], [10.103, 0.559, 20.288], [4.417, 6.883, 17.512], [10.043, 4.41, 23.792], [1.724, 9.093, 19.875], [3.042, 4.411, 23.791], [9.451, 4.015, 13.508], [9.527, 1.562, 16.91], [3.343, 3.418, 17.68], [9.642, 0.454, 11.406], [1.895, 3.52, 19.053], [6.13, 2.454, 17.014], [5.764, 0.152, 17.388], [0.579, 6.655, 13.42], [7.518, 4.93, 10.701], [8.124, 2.173, 16.143], [1.565, 1.638, 14.847], [2.2, 8.534, 16.424], [0.484, 4.588, 16.215], [7.462, 3.185, 19.012], [8.437, 0.3, 18.026], [7.775, 3.369, 13.284], [6.417, 4.473, 13.733], [1.397, 5.849, 11.997], [9.566, 5.794, 12.954], [10.234, 7.621, 15.21], [9.02, 8.186, 17.442], [1.969, 10.46, 13.7], [2.223, 7.779, 13.799]]}, "structure_after_r2SCAN": {"cell_angstrom": [10.5, 10.5, 29.0], "elements": "O Si O O O O Si O O O Si O O Si O O Si Si Si O O Si O O O Si Si O Si O O O Si O O Si Si O O Si O Si O Si O O O O Si Si O O Si O O Si O O Si O O O O O O O Si O O O Si O O O Hf O O O O O Hf O O Hf O O Hf O O O Hf O O O Hf O O O Hf O Hf O O O O O O O O O O O Hf O O Hf Hf Hf O O Hf O O Hf Hf Hf Hf Hf Hf Hf O O O Hf Hf Hf O O O O O O Hf O Ti Ti Ti O O Ho O Ti O O Ho O Ti O O O Ti O O O O O O", "tags": "01001000101100110111010010110011010010011000100000010010000101110110111111221222111211221221211221211122211212222211212222212122211111112111121211111111111111111111111", "positions_angstrom": [[7.891, 5.193, 6.347], [9.309, 1.758, 10.44], [6.822, 0.282, 8.077], [1.609, 0.13, 8.028], [1.868, 1.579, 10.308], [0.536, 1.276, 5.906], [8.693, 3.921, 7.011], [8.406, 7.182, 8.049], [3.066, 9.201, 11.752], [0.491, 7.145, 7.941], [8.932, 4.681, 10.108], [7.804, 1.769, 9.892], [2.058, 3.404, 5.397], [9.74, 7.282, 8.987], [9.789, 6.058, 10.056], [7.043, 8.944, 9.941], [4.563, 2.6, 8.286], [1.908, 9.073, 12.899], [2.452, 5.186, 11.057], [3.917, 6.032, 14.789], [5.439, 8.671, 7.78], [9.629, 9.305, 11.353], [3.94, 5.146, 5.259], [1.858, 6.798, 5.668], [2.424, 4.824, 9.422], [4.308, 0.776, 5.957], [5.999, 5.559, 10.868], [0.389, 8.711, 12.225], [6.03, 9.64, 8.931], [7.02, 7.79, 5.874], [5.694, 9.552, 12.172], [3.955, 1.178, 11.879], [7.302, 1.797, 8.343], [9.798, 8.671, 9.854], [4.41, 7.724, 5.513], [0.564, 7.515, 6.344], [6.794, 8.545, 11.499], [9.622, 7.086, 5.717], [4.414, 2.258, 5.208], [3.156, 2.302, 11.006], [0.072, 2.895, 13.659], [1.221, 1.483, 8.83], [6.127, 2.892, 8.384], [3.434, 6.524, 5.994], [5.306, 4.684, 12.036], [3.928, 3.719, 7.331], [5.436, 10.142, 5.6], [4.317, 1.161, 7.549], [8.194, 6.815, 6.468], [3.628, 3.622, 5.742], [8.135, 2.38, 7.059], [0.995, 5.518, 14.677], [0.884, 2.815, 6.326], [3.536, 6.479, 7.604], [10.136, 1.499, 9.088], [1.424, 10.497, 6.406], [8.848, 4.271, 8.572], [2.868, 0.084, 5.669], [5.616, 8.594, 6.164], [9.553, 3.35, 10.972], [0.703, 9.109, 6.087], [6.253, 7.044, 11.488], [2.752, 3.693, 11.738], [4.764, 10.143, 9.851], [10.112, 3.799, 6.238], [4.102, 2.672, 9.783], [3.689, 5.863, 9.105], [1.507, 2.741, 7.843], [5.272, 5.494, 9.384], [8.29, 8.753, 12.11], [4.348, 10.141, 11.435], [3.439, 6.491, 10.656], [9.012, 4.653, 15.049], [2.904, 8.604, 19.336], [9.303, 0.36, 22.087], [7.556, 9.744, 21.8], [7.046, 5.321, 17.335], [5.804, 9.422, 23.612], [7.554, 7.021, 21.608], [7.551, 1.771, 21.601], [8.188, 6.46, 15.921], [5.741, 5.668, 19.896], [6.267, 7.499, 16.116], [4.052, 8.275, 23.189], [9.239, 5.221, 19.886], [3.622, 1.754, 18.326], [0.552, 8.276, 23.193], [0.552, 4.498, 21.803], [9.195, 2.224, 18.549], [4.052, 9.745, 21.798], [7.552, 3.022, 23.187], [6.745, 5.659, 14.54], [7.553, 4.496, 21.801], [9.693, 5.433, 17.248], [7.351, 4.762, 19.161], [2.304, 1.729, 23.556], [2.307, 6.981, 23.565], [5.436, 8.423, 18.976], [5.803, 5.61, 22.092], [0.309, 7.5, 18.598], [-0.234, 8.836, 16.636], [2.113, 0.362, 20.0], [4.05, 4.497, 21.802], [5.799, 6.982, 23.56], [5.802, 1.73, 23.555], [2.333, 5.845, 19.872], [2.534, 2.549, 16.036], [4.049, 7.022, 21.605], [9.876, 0.119, 15.748], [4.05, 1.771, 21.601], [9.299, 1.728, 23.56], [0.552, 9.746, 21.8], [2.302, 0.36, 22.086], [0.549, 7.024, 21.61], [5.302, 3.579, 15.116], [7.621, 1.228, 19.509], [7.554, 8.274, 23.191], [5.214, 5.579, 16.14], [2.301, 9.422, 23.613], [0.549, 1.773, 21.603], [4.051, 3.022, 23.187], [9.304, 9.421, 23.616], [9.3, 6.979, 23.569], [0.538, 5.472, 18.899], [9.302, 5.612, 22.095], [0.469, 1.557, 19.419], [0.551, 3.024, 23.189], [5.804, 0.359, 22.085], [2.301, 5.612, 22.094], [6.52, 8.938, 17.438], [-0.122, 2.64, 16.38], [4.403, 4.11, 17.453], [5.787, 0.424, 19.946], [2.372, 6.696, 15.75], [4.081, 6.864, 19.336], [4.099, -0.102, 19.015], [5.802, 4.17, 23.614], [1.671, 5.092, 17.092], [0.447, 10.234, 18.229], [9.394, 0.326, 20.106], [3.859, 6.672, 17.353], [9.302, 4.169, 23.617], [0.999, 8.954, 19.685], [2.3, 4.17, 23.616], [9.205, 3.948, 13.292], [8.905, 1.442, 16.756], [2.773, 3.288, 17.609], [9.598, 0.459, 11.392], [1.232, 3.336, 18.924], [5.509, 2.218, 16.888], [5.082, -0.079, 17.218], [0.359, 6.611, 13.302], [7.469, 4.92, 10.66], [7.527, 2.099, 16.002], [1.052, 1.438, 14.868], [1.646, 8.42, 16.379], [0.077, 4.412, 15.996], [6.693, 2.911, 18.851], [7.723, 0.155, 17.806], [7.557, 3.213, 13.147], [6.127, 4.213, 13.642], [1.298, 5.817, 11.945], [9.383, 5.719, 12.746], [9.73, 7.521, 15.052], [8.44, 8.082, 17.278], [1.842, 10.425, 13.695], [1.982, 7.731, 13.806]]}, "notes_on_the_results": {"known_limit": "Where our DFT code holds a lanthanide's 4f shell in the core, it uses pslibrary's PAW files with an added f projector. That projector was set by agreement with VASP, so a repeat in VASP isn't wholly independent. "}, "run_times": ["melt and quench of 2 cells with the learned potential PET-MAD, 64 runs (167 atoms): 1,998 to 6,622 s each on 4 vCPUs (AMD EPYC, Intel Xeon).", "r²SCAN relaxation in our DFT code, 128 runs (167 atoms): 124 to 1,223 s each on 16 vCPUs (AMD EPYC, Intel Xeon).", "HSE06 single point in our DFT code, 4 runs (167 atoms): 518 to 1,206 s each on 16 vCPUs (AMD EPYC, Intel Xeon)."]}